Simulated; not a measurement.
{"step": "Co(CO)2* → Co(CO)* + CO*", "face": "Co(0001)", "about": "Part of a network of reactions for the thermal atomic layer deposition of Co on itself. The slab was cut from the crystal at rev-vdW-DF2's lattice (a = 2.478, c = 4.003 Å), and is 6.0 Å thick, with its lowest 50% of atoms held. It's a magnet in rev-vdW-DF2, with up to 1.7 μB on an atom, and the learned potentials that proposed its structures take no spin. In rev-vdW-DF2's tests of this slab with Cl, CO and an adatom, a finer k-mesh than the energies' moved an energy of adsorption by up to 0.02 eV (1.2%), a wider cell (where the site was the same) by 0.01 eV (0.7%), and more held layers by 0.02 eV (0.9%), where the percentages are of those energies' mean size. r²SCAN+rVV10 makes the clean slab a stronger magnet than rev-vdW-DF2 does (1.80 μB an atom against 1.67), and can stand apart on it: counted from CH₄ and H₂, it puts a C atom 0.67 eV higher, against at most 0.13 on the pure metals without spin.", "method": "Plane-wave PAW DFT in our DFT code. rev-vdW-DF2 made the structures and vibrations, from starts that learned potentials proposed, and r²SCAN+rVV10, optB88-vdW and RPBE are single points on those structures. optB88-vdW is close kin to rev-vdW-DF2, so their agreement shows little, and RPBE has no dispersion, so it binds large fragments too weakly. A star marks what is adsorbed. Each fragment is alone in its cell on a clean face, where a film that grows is crowded and rough. Energies are electronic, with no zero-point energy unless they say so. The slab is Co64, with its lowest 32 atoms held, in a cell of 0.85 nm² by 22.5 Å, with a dipole correction. Its k-mesh is 2×2 shifted for structures and 3×3 shifted for energies, which are extrapolated from a Gaussian smearing of 0.2 eV. Each energy had a search for lower electronic states. rev-vdW-DF2's also tested for a magnet, and the other methods have spin only where it found one. Wavenumbers are with the slab held still, so by the reduced mass the stretch of a bond to one of its atoms is too low, by up to about half where that atom is much the lighter. Reactants and products are each at their lowest found, and apart, from runs that aren't among those timed here. Atoms count as bonded within 1.22 times the sum of their covalent radii plus 0.1 Å, and hollows of different stacking aren't told apart.", "search": "The learned potential PET-MAD began 18 scans and 40 guesses with the bonds half made, and refined the lowest, which it also tried at 24 other places. Another learned potential climbed from 32 copies of the lowest tops. DFT tried 3 of the lowest paths, and a lower one may exist. Moves between sites and conformers are taken to be faster than the step. One calculator jumped between all these structures, which is the likely cause of any warning on its trajectory's energy.", "known_errors": ["Against 15 barriers of small molecules on Ru, Rh, Ir and NiAl, derived from measurements (three are those of functionals that match molecular beams, one of them RPBE), the mean absolute error was 0.41 eV (46% of the mean size) in rev-vdW-DF2, 0.50 (55%) in r²SCAN+rVV10, 0.35 (39%) in optB88-vdW and 0.16 (18%) in RPBE. On average rev-vdW-DF2 put the 7 from the gas 0.56 eV (77%) too low, the 5 splittings on the surface 0.29 eV (31%) too low and the 3 recombinations 0.28 eV (22%) too high. In rev-vdW-DF2, 29 differences between them of over 0.2 eV (0.87 on average) were 58% off, and 86% had the right sign. So rev-vdW-DF2 missed our pass mark (0.2 eV and 25%, with differences under 50% off and 85% right in sign). RPBE met it. Trends between faces are barely tested. No measured case had a halogen, a precursor or a large ligand, or was on Mo or a silicide.", "In all 26 whole reactions that were checked against tabulated enthalpies (of metal halides, carbonyls and RuO₄), all four methods put the way from the gaseous precursor to the film too far uphill, by a mean 1.6 to 1.9 eV a molecule (47% to 57% of the mean size). Their spread doesn't show this error, and how it's shared among the steps is unknown.", "A random 162 steps were searched again on PET-MAD alone, about three times as hard and from another seed. In rev-vdW-DF2 its top was over 0.1 eV lower (about 14% of a typical barrier) in 24, and that much higher in 11. Only 10 of the lower ones were converged saddles that lead to the products, and those were at most 0.5 eV lower.", "As a test of the program alone, VASP made r²SCAN+rVV10 single points on the same structures for 1099 steps of smaller fragments without spin. Its barriers differed from our DFT code's by a mean 0.004 eV (0.6% of their mean size), and by at most 0.03."], "outcome": "The top is a saddle that was converged on DFT's forces, with a negative curvature along its mode. DFT relaxations from its two sides gave the structures before and after it. Those could stop at 0.05 eV/Å, so either may be a shelf and no true minimum.", "top_above_the_reactants_eV": {"rev-vdW-DF2": 0.28, "r²SCAN+rVV10": 0.21, "optB88-vdW": 0.29, "RPBE": 0.26, "range": "0.08 eV, 31% of their mean size (0.08 eV without RPBE)"}, "reaction_energy_eV": {"rev-vdW-DF2": 0.17, "r²SCAN+rVV10": 0.16, "optB88-vdW": 0.18, "RPBE": 0.16, "range": "0.02 eV, 12% of their mean size (0.02 eV without RPBE)", "signs": "agree"}, "rates": {"about": "By transition-state theory, at kT/h over the highest in free energy of the top and the two sides, with no tunnelling, diffusion or count of equivalent paths. Where two fragments meet, a constant is per site, and is to be multiplied by both coverages. The adsorbate's atoms vibrate harmonically on a rigid slab, with imaginary modes and those under 50 cm⁻¹ raised to that, which understates the entropy of what is loosely bound.", "°C": [200, 300, 400], "forward": {"rev-vdW-DF2_zero_point_change_to_the_top_eV": -0.04, "rev-vdW-DF2_prefactor_over_the_top_at_300_°C_per_s": "7.8e+12", "log10_rate_constant_per_s": {"rev-vdW-DF2": [10.3, 10.8, 11.2], "r²SCAN+rVV10": [11.1, 11.4, 11.7], "optB88-vdW": [10.2, 10.7, 11.1], "RPBE": [10.4, 10.9, 11.3], "range": [0.9, 0.7, 0.6], "range_without_RPBE": [0.9, 0.7, 0.6]}}, "backward": {"rev-vdW-DF2_zero_point_change_to_the_top_eV": 0.0, "rev-vdW-DF2_prefactor_over_the_top_at_300_°C_per_s": "3.8e+12", "log10_rate_constant_per_s": {"rev-vdW-DF2": [11.4, 11.6, 11.8], "r²SCAN+rVV10": [12.1, 12.2, 12.2], "optB88-vdW": [11.4, 11.6, 11.8], "RPBE": [11.5, 11.7, 11.8], "range": [0.7, 0.6, 0.4], "range_without_RPBE": [0.7, 0.6, 0.4]}}}, "in_rev-vdW-DF2": {"apart": {"Co(CO)2*": "Co to 3 Co; C to 1 Co; C to 3 Co", "Co(CO)*": "Co to 3 Co; C to 3 Co", "CO*": "C to 3 Co"}, "along_the_path": {"before": {"eV_against_the_top_on_the_structures_mesh": -0.27, "parting_Co1–O5_Å": 1.97, "bonded": "Co to 3 Co; C to 3 Co (×2)"}, "top": {"eV_against_the_top_on_the_structures_mesh": 0.0, "parting_Co1–O5_Å": 3.15, "bonded": "Co to 3 Co; C to 3 Co; C to 2 Co"}, "after": {"eV_against_the_top_on_the_structures_mesh": -0.05, "parting_Co1–O5_Å": 3.52, "bonded": "Co to 3 Co; C to 3 Co (×2)"}}, "at_the_top": {"bonds_to_the_slab_Å": {"Co1–Co(s)": [2.26, 2.26, 2.4], "C2–Co(s)": [1.88, 1.97, 2.0], "C4–Co(s)": [1.84, 1.97]}, "own_bonds_Å": {"Co1–C2": 2.25, "Co1–O3": 2.03, "C2–O3": 1.25, "C4–O5": 1.19}, "bader_charge_e": -0.72, "bader_charges_e": {"Co1": 0.46, "C2": 0.36, "O3": -1.07, "C4": 0.61, "O5": -1.08}, "work_function_eV": {"clean": 5.21, "with_it": 5.37}, "d_band_centre_of_the_bonded_atoms_when_clean_eV": -1.39, "moment_of_the_cell_μB": {"clean": 106.89, "with_it": 106.02}, "largest_move_of_a_slab_atom_Å": 0.15, "wavenumbers_cm-1": "31i 53 112 144 152 193 210 261 271 294 327 346 367 1424 1747", "structure_Å": "Co1 0.00 0.00 1.77; C2 -0.90 2.01 1.34; O3 -0.77 1.71 2.55; C4 2.00 -2.01 1.53; O5 2.05 -2.20 2.70; Co(s) 0.32 1.29 -0.06; Co(s) 1.52 -0.90 0.15; Co(s) -1.01 -0.96 -0.01; Co(s) -0.96 3.41 0.08; Co(s) -2.20 1.22 0.08; Co(s) 2.77 -3.07 0.06"}}, "notes_on_the_results": {"doubts": ["Co(CO)* has a ligand that touches its Co only by another atom than the usual C, which is 2.40 Å away."]}, "run_times": ["a search for a fragment's poses with the learned potential PET-MAD (69 atoms): 537 s on 16 vCPUs (AMD EPYC).", "a search for a step's saddles with the learned potential PET-MAD (69 atoms): 1,320 s on 16 vCPUs (Intel Xeon).", "rev-vdW-DF2 search for a saddle and its ends in our DFT code, with the learned potential PET-MAD choosing the steps, 2 runs (69 atoms): 773 to 1,633 s each on 16 vCPUs (AMD EPYC, Intel Xeon).", "rev-vdW-DF2 relaxation of a slab in our DFT code (64 atoms): 82 s on 16 vCPUs (Intel Xeon).", "rev-vdW-DF2 single point on a slab in our DFT code, with a search for lower electronic states, 3 runs (64 to 69 atoms): 138 to 294 s each on 16 vCPUs (Intel Xeon).", "r²SCAN+rVV10 single point on a slab in our DFT code, with a search for lower electronic states, 2 runs (64 to 69 atoms): 241 to 1,387 s each on 16 vCPUs (AMD EPYC, Intel Xeon).", "optB88-vdW single point on a slab in our DFT code, with a search for lower electronic states, 2 runs (64 to 69 atoms): 206 to 277 s each on 16 vCPUs (AMD EPYC, Intel Xeon).", "RPBE single point on a slab in our DFT code, with a search for lower electronic states, 2 runs (64 to 69 atoms): 124 to 144 s each on 16 vCPUs (AMD EPYC).", "searches for saddles and their ends with a learned potential, and not DFT (69 atoms): 17 s on one shared H100.", "rev-vdW-DF2 force constants of an adsorbate by finite differences in our DFT code (69 atoms): 1,869 s on 16 vCPUs (Intel Xeon)."]}